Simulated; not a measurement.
{"formula": "TiRuF6", "space_group": "R-3", "property": "Mössbauer parameters", "of": {"nucleus": "99Ru"}, "method": {"name": "r²SCAN", "program": "dft", "known_error": "In our tests its isomer shifts missed 11 measured ones by 0.06 mm/s on average, of a range of 1.9."}, "notes": ["The isomer shift is against Ru metal, from the density at the nucleus by a straight line that is fitted to the measured shifts of 11 sites. Four of those are complex ions, which we calculated in salts of our own choice. We haven't compared this nucleus's calculated couplings with measured ones.", "The remaining notes are on the crystal's structure and ground state.", "In our tests on five chlorides and bromides, the gap in r²SCAN with a U was up to 1.5 eV too narrow. We have tested no fluoride, whose gap may be several eV too narrow."], "values": {"sites": {"Ru": {"isomer_shift_mm_per_s": -1.12, "quadrupole_coupling_mm_per_s": 0.1, "Vzz_1e21_V_per_m2": 1.26, "asymmetry": 0, "Vzz_axis": "along c"}}}, "structure": {"cell": {"a": 5.123, "c": 13.739}, "sites": [["Ti", "3a", 0, 0, 0], ["Ru", "3b", 0, 0, 0.5], ["F", "18f", 0.0148, 0.3863, 0.7462]], "relaxed_in": "r²SCAN+U (U = 1.4 eV on Ti)", "starting_structure": "a calculated one from the Alexandria database"}, "ground_state": {"method": "r²SCAN+U", "program": "dft", "energy_above_hull_meV_per_atom": 69, "magnetic_order": "none"}, "notes_on_the_results": {"notes": ["The parameters are for atoms at rest. Velocities are for the γ ray of 89.4 keV. They are calculated without the U, on the structure that r²SCAN+U gave. The coupling is eQVzz, for the excited level's tabulated quadrupole moment Q of +231 mb (Stone, IAEA, INDC(NDS)-0833, 2021).", "By Löwdin's projections, Ru's d orbitals hold 6.55 electrons, and dxy + dx²−y² − (dxz + dyz)/2 − dz² is +0.05, with z along the axis of Vzz. These counts move charge from anions to cations, so they compare only between sites with like neighbours, and to about 0.03 electron. A positive imbalance makes Vzz more positive, but uneven p orbitals, which aren't counted, often outweigh it."]}, "run_times": {"this_property": ["r²SCAN single point, 2 runs (8 atoms): 5 s (98 k-points) and 9 s (432 k-points) on 4 vCPUs.", "r²SCAN single point with electric field gradients (8 atoms, 432 k-points): 8 s on 4 vCPUs (Intel Xeon).", "r²SCAN single point (8 atoms, 432 k-points): 10 s on 4 vCPUs (Intel Xeon).", "Together these used 2.1 vCPU-minutes."]}}